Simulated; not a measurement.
{"formula": "BiScO3", "space_group": "Pnma", "property": "relaxed structure and formation energy", "method": {"name": "r²SCAN", "program": "dft", "known_error": "On oxides and halides in our tests, it missed measured formation enthalpies by 0.07 eV per atom and volumes by 1% on average. Its competing phases and elements may have used any of our builds. Put on one zero, their energies agreed within 0.13 meV per atom in nine of ten, but about one magnetic run in fifty ended in another state."}, "notes": ["The values with spin–orbit coupling rest on a further run, with no atom moved. All the others leave it out. In our tests on four compounds of Pb, formation energies lay 0.12 eV per atom below measured enthalpies on average without the coupling, and 0.03 below with it.", "The hull is built from a list of measured and predicted phases of these elements, in the same method. Most of those were relaxed by a learned potential and then loosely by DFT, which in a few left the potential's cell as it was.", "In our tests the cohesive energies of 22 transition metals missed by 0.4 eV per atom on average, and a compound carries its elements' errors in proportion.", "Without spin–orbit coupling, which lowers free atoms of Tl, Pb, Bi and Po, the cohesive energy is too high.", "A label such as Bi1 counts that element's sites, in the structure's order.", "The formation energy is relative to rhombohedral Bi, hcp Sc (ferromagnetic in r²SCAN, unlike the real metal; the moments lower that metal by about 40 meV per Sc atom) and O₂ molecules.", "With spin–orbit coupling a gap in r²SCAN is usually too narrow, so it needn't be nearer the real one than the gap without."], "caution": "Some of these results are doubtful; see the notes after them.", "structure": {"cell": {"a": 11.66, "b": 16.195, "c": 5.834}, "sites": [["Bi", "4c", 0.111, 0.25, 0.1883], ["Bi", "4c", 0.3792, 0.25, 0.8206], ["Bi", "8d", 0.1349, 0.0007, 0.321], ["Sc", "8d", 0.1212, 0.1251, 0.7542], ["Sc", "8d", 0.1285, 0.6247, 0.7509], ["O", "4c", 0.1626, 0.25, 0.8207], ["O", "4c", 0.3255, 0.25, 0.1829], ["O", "8d", 0.0092, 0.1482, 0.0369], ["O", "8d", 0.015, 0.6543, 0.4661], ["O", "8d", 0.0815, 0.5007, 0.6852], ["O", "8d", 0.233, 0.1043, 0.4671], ["O", "8d", 0.2551, 0.0927, 0.9731]], "relaxed_in": "r²SCAN", "before_relaxation": {"source": "a measured one from the Crystallography Open Database", "space_group": "Pnma", "cell": {"a": 11.677, "b": 16.163, "c": 5.824}, "sites": [["Bi", "4c", 0.1118, 0.25, 0.191], ["Bi", "4c", 0.372, 0.25, 0.8295], ["Bi", "8d", 0.1351, 0.0003, 0.3082], ["Sc", "8d", 0.1211, 0.1221, 0.7518], ["Sc", "8d", 0.1284, 0.6267, 0.7455], ["O", "4c", 0.174, 0.25, 0.806], ["O", "4c", 0.3241, 0.25, 0.177], ["O", "8d", 0.0102, 0.144, 0.0344], ["O", "8d", 0.0203, 0.6522, 0.4591], ["O", "8d", 0.0799, 0.5074, 0.7089], ["O", "8d", 0.2354, 0.0967, 0.487], ["O", "8d", 0.2475, 0.0929, 0.994]]}}, "values": {"formation_energy_eV_per_atom": -2.545, "energy_above_hull_meV_per_atom": 25, "cohesive_energy_eV_per_atom": 5.51, "band_gap_eV": 3.23, "gap_is_direct": false, "least_direct_gap_eV": 3.37, "density_g_per_cm3": 7.28, "volume_Å3_per_atom": 13.77, "magnetic_order": "none", "formation_energy_with_spin_orbit_eV_per_atom": -2.459, "band_gap_with_spin_orbit_eV": 2.95, "least_direct_gap_with_spin_orbit_eV": 3.08, "dimensions_of_bonding": 3, "is_polar": false, "nearest_neighbours_Å": {"Sc–O": 2.06, "Bi–O": 2.16}, "neighbours": {"Bi1 and Bi3": "6 O (3 at 2.17 to 2.23, 1 at 2.50 to 2.52 and 2 at 2.88 to 2.99 Å) [more O from 3.09 Å]", "Bi2": "4 O (2 at 2.16, 1 at 2.20 and 1 at 2.53 Å) [BiO₄, all to one side, with angles of 74, 78, 92 and 125°]", "Sc1 and Sc2": "6 O at 2.06 to 2.18 Å [ScO₆ octahedron, angles 78 to 106°]", "O1, O2 and O5": "2 Sc at 2.12 to 2.14 Å and 2 Bi (1 at 2.20 to 2.23 and 1 at 2.50 to 2.53 Å)", "O3 and O6": "2 Sc at 2.06 to 2.15 Å and 1 Bi at 2.20 to 2.22 Å", "O4": "2 Sc at 2.10 and 2.18 Å and 3 Bi (1 at 2.16, 1 at 2.94 and 1 at 2.99 Å)", "O7": "2 Sc at 2.08 and 2.18 Å and 2 Bi at 2.17 and 2.88 Å"}, "shortest_distances_of_other_pairs_Å": {"Bi–Sc": 3.23, "Bi–Bi": 3.78}, "lowest_mixture_of_other_formulas": [{"formula": "Bi2O3", "space_group": "P2_1/c", "share_of_atoms": 0.5, "formation_energy_eV_per_atom": -1.284, "structure_is_from": "the Materials Project"}, {"formula": "Sc2O3", "space_group": "Ia-3", "share_of_atoms": 0.5, "formation_energy_eV_per_atom": -3.857, "structure_is_from": "the Materials Project"}], "energy_above_that_mixture_meV_per_atom": 25}, "measured": ["The calculation began from the structure of COD 7123213 (doi:10.1039/C9CC00472F).", "Measured: volume 13.74 Å³/atom (300 K, diffraction)."], "notes_on_the_results": {"notes": ["DFT reaches this structure both by itself and after a learned potential has taken the relaxation's first steps. No distortion of lower symmetry was looked for, except any that an order of spins or orbitals brings, so the crystal may be unstable against one.", "Through its 6 O, Bi1 shares edges with 2 Bi and 4 Sc, and corners with 2 Bi (Bi–O–Bi 150°) and 4 Sc. Through its 4 O, Bi2 shares edges with 2 Bi and 2 Sc, and corners with 2 Bi (Bi–O–Bi 103°) and 4 Sc. Through its 6 O, Bi3 shares a face with 1 Sc, edges with 1 Bi and 3 Sc, and corners with 4 Bi (Bi–O–Bi 102 to 150°) and 3 Sc. Through its 6 O, Sc1 shares edges with 3 Bi, and corners with 5 Bi and 6 Sc (Sc–O–Sc 145 to 157°). Through its 6 O, Sc2 shares a face with 1 Bi, edges with 3 Bi, and corners with 2 Bi and 6 Sc (Sc–O–Sc 144 to 157°).", "Another structure of this formula, one from the Materials Project in space group C2/c, is level with the crystal, and has nearly the same volume.", "No moments survive from a start with parallel spins.", "The band gap is indirect, from the zone-boundary point k = (0, 0, 0.5) to Γ. The least direct gap lies at Γ. Here k is in the reciprocal axes of the conventional cell.", "Its band edges weren't searched for again with spin–orbit coupling, so its gap with that may be too wide.", "Without spin–orbit coupling, a wide gap in r²SCAN of an oxide of Bi is typically within about 10% of the measured edge of absorption."]}, "run_times": {"relaxation_and_ground_state": ["The learned potential PET-MAD, first guess at the structure, which DFT may not use (80 atoms): 21 s on 4 vCPUs (Intel Xeon).", "r²SCAN single point, 3 runs (80 atoms): from 45 s (40 k-points) to 50 s (8 k-points, spin-polarised) on 16 vCPUs (AMD EPYC), summing to 2.4 min.", "r²SCAN single point (80 atoms, 6 k-points): 40 s on 4 vCPUs (AMD EPYC).", "r²SCAN relaxation, 2 runs (80 atoms, 6 steps): 31 s (6 k-points) and 45 s (8 k-points) on 16 vCPUs (AMD EPYC).", "r²SCAN single point with band energies, 2 runs (80 atoms, 8 k-points): 46 s (bands at 15 k-points) and 66 s (bands at 39 k-points) on 16 vCPUs (AMD EPYC).", "r²SCAN+SOC single point with band energies (80 atoms, 6 k-points, bands at 13 k-points): 2.9 min on 16 vCPUs (AMD EPYC).", "Together these used 2.3 vCPU-hours."]}}